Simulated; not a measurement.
{"formula": "Rb4AuH3", "space_group": "Pmmm", "property": "band gap", "method": {"name": "HSE06, without phonons or spin–orbit coupling, but for the values that name the coupling", "program": "dft", "known_error": "In our tests on 150 semiconductors to which it gave 1 to 4 eV, HSE06 missed the measured gap by 0.3 eV on average, and was up to about 1 eV too narrow in ionic ones."}, "notes": ["The change that spin–orbit coupling makes to the gap is from HSE06 made self-consistent with it.", "In our tests on 16 gaps under 4 eV, HSE06 with the coupling was 0.2 eV narrower than measured on average, and it can be 1 eV narrower in an ionic crystal.", "Coordinates of k are in the reciprocal axes of the conventional cell."], "structure": {"cell": {"a": 4.311, "b": 6.395, "c": 8.932}, "sites": [["Rb", "1a", 0, 0, 0], ["Rb", "1c", 0, 0, 0.5], ["Rb", "2t", 0.5, 0.5, 0.284], ["Au", "1e", 0, 0.5, 0], ["H", "1g", 0, 0.5, 0.5], ["H", "2s", 0.5, 0, 0.263]], "relaxed_in": "r²SCAN+rVV10", "starting_structure": "a calculated one from the Alexandria database"}, "values": {"band_gap_eV": 2.76, "gap_type": "direct", "valence_top_at": "zone-boundary point k = (0.5, 0.5, 0)", "conduction_bottom_at": "zone-boundary point k = (0.5, 0.5, 0)", "least_direct_gap_eV": 2.76, "band_gap_with_spin_orbit_eV": 2.67, "least_direct_gap_with_spin_orbit_eV": 2.67}, "ground_state": {"method": "r²SCAN+rVV10", "program": "dft", "energy_above_hull_meV_per_atom": 63, "band_gap_eV": 2.18, "band_gap_with_spin_orbit_eV": 2.07, "magnetic_order": "none"}, "run_times": {"this_property": ["HSE06 single point with band energies (8 atoms, 54 k-points, bands at 5 k-points): 19 s on 16 vCPUs (Intel Xeon).", "HSE06 single point (8 atoms, 16 k-points): 10 s on 16 vCPUs (Intel Xeon).", "HSE06+SOC single point (8 atoms, 16 k-points): 28 s on 16 vCPUs (Intel Xeon).", "Together these used 15 vCPU-minutes."]}}